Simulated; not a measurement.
{"formula": "CaMg2Zn", "space_group": "Cmcm", "property": "electric field gradients and quadrupole couplings", "method": {"name": "r²SCAN", "program": "dft", "known_error": "In our tests on 74 crystals, 83 quadrupole couplings of various elements lay typically 10% from the measured ones, and within 25% four times in five, though small ones can be far off."}, "notes": ["The gradients are for atoms at rest. Vzz is the tensor's principal value of largest size. A coupling is the size of eQVzz/h, for the isotope's tabulated quadrupole moment Q (Stone, IAEA, INDC(NDS)-0833, 2021). A site's number counts its element's sites in the structure's order."], "caution": "Some of these results are doubtful; see the notes after them.", "values": {"sites": {"Ca": {"Vzz_1e21_V_per_m2": -0.94, "asymmetry": 0.92, "isotope": "43Ca", "quadrupole_coupling_size_MHz": 0.927, "highest_NQR_line_MHz": 0.18}, "Mg1": {"Vzz_1e21_V_per_m2": 1.63, "asymmetry": 0.9, "isotope": "25Mg", "quadrupole_coupling_size_MHz": 7.84, "highest_NQR_line_MHz": 2.11}, "Mg2": {"Vzz_1e21_V_per_m2": 0.67, "asymmetry": 0.48, "isotope": "25Mg", "quadrupole_coupling_size_MHz": 3.25, "highest_NQR_line_MHz": 0.935}, "Zn": {"Vzz_1e21_V_per_m2": 3.94, "asymmetry": 0.46, "Vzz_axis": "along a", "isotope": "67Zn", "quadrupole_coupling_size_MHz": 11.6, "highest_NQR_line_MHz": 3.36}}}, "structure": {"cell": {"a": 3.679, "b": 22.108, "c": 4.803}, "sites": [["Ca", "4c", 0, 0.1124, 0.25], ["Mg", "4c", 0, 0.4627, 0.25], ["Mg", "4c", 0, 0.7423, 0.25], ["Zn", "4c", 0, 0.3379, 0.25]], "relaxed_in": "r²SCAN", "starting_structure": "a calculated one from the Alexandria database"}, "ground_state": {"method": "r²SCAN", "program": "dft", "energy_above_hull_meV_per_atom": 64, "magnetic_order": "none"}, "notes_on_the_results": {"notes": ["At Ca, Mg1 and Mg2, a coarser mesh of k-points may change the gradient by up to a quarter, or by 0.04 × 10²¹ V/m² where it is small.", "Where the asymmetry is near 1, Vzz's sign and axis say little.", "The remaining notes are on the crystal's structure and ground state.", "The crystal lies 64 meV per atom above another structure of this formula, one from OQMD in space group Cmcm too but with its atoms arranged differently."]}, "run_times": {"this_property": ["r²SCAN single point with electric field gradients, 2 runs (8 atoms): 16 s (1,188 k-points) and 40 s (2,340 k-points) on 16 vCPUs (Intel Xeon)."]}}